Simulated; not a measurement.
{"film": "amorphous In–Ga–Zn oxide (In:Ga:Zn = 1:3:6)", "defect": "an oxygen vacancy", "method": "Plane-wave PAW DFT in VASP 6.6.1, with the potentials In_d, Ga_d_GW, Zn, O and H, at 450 eV, in a periodic amorphous cell of about 72 metal atoms, made self-consistent at the one k-point (¼, ¼, ¼). Each run begins with a rough one in PBEsol, which in a charged cell gives a BRMIX warning, as it starts from neutral atoms. Every run is a single point at a structure that r²SCAN relaxed in our DFT code, in a cell that a learned potential had quenched. A defect's structure is a minimum from a search about one site. It needn't be the lowest there, nor its charge the stable one. The cell has one defect for about 100 O, and a uniform background cancels any charge. Its O are matched to the perfect film's by the least movement, which also names any vacant site, and a distance from the defect is from the nearest of that site and its H. r²SCAN and LAK are meta-GGAs, and HSE06 is a screened hybrid. A shift is a core electron's binding energy, as XPS sees it, less its element's mean in the perfect cell. An initial-state shift has no hole, and is that of the depth of r²SCAN's 1s level, for the metals too. A shift with the hole comes from the cost in total energy of taking an electron from one atom's O 1s, In 3d, Ga 2p or Zn 2p shell and out of the cell, while the valence electrons relax, without spin, and the atoms and the other core electrons are held. That cost less the 1s level's depth is set against its mean over eight O, or two atoms of that metal, drawn at random from the perfect cell, and the difference is added to the initial-state shift. A defect's cell is aligned with the perfect one on the levels of the half of the atoms that lie furthest from the defect. The atoms described are any hydroxyl's O, the nearest metal to any H on metal and, where electrons are trapped, the nearby metal or pair of metals whose spheres gain most s electrons in r²SCAN. Beside an H, those must also match the metals that hold the electrons in our DFT code. If that leaves no O or no metal, the most changed one is added, which is that within 4 Å whose 1s level the defect moves most, up or down. In, Ga and Zn count as bonded to O within 2.65, 2.35 and 2.5 Å, and to H within 2.45, 2.2 and 2.25, and H to O within 1.3.", "film's_making": "The film is modelled by 8 cubic, periodic and stoichiometric cells of 154 atoms, with no surface and no hydrogen of their own. A learned potential cooled each from a melt, at 10 K/ps from 1,900 to 700 K, at no pressure. r²SCAN relaxed the cells to zero pressure, though a cube keeps a shear stress of about 1 GPa, and aged them: it put a vacancy (neutral, and +2) or a proton at each O, or a hydride beside each metal atom, relaxed, undid that and relaxed again, and kept any form that was over 0.04 eV lower with no O–O or metal–metal bond. A wider search can still find lower ones. A sputtered or ALD film isn't made so, and its structure may differ.", "known_errors": "An initial-state shift can have the wrong sign beside a defect: in our first 450 or so defects, r²SCAN's hole added 0.4 to 1.0 eV at a hydroxyl, and took 0.3 to 1.0 eV from a metal with trapped electrons, 0.2 ± 0.1 from a hydride's metal and 0.1 ± 0.2 from an O beside a vacancy. Beside a charged defect that was alone, with no free carriers, the shifts would be roughly 0.2 eV higher for each positive charge and lower for each negative one, which can be 100% of them, and that isn't added. The few drawn atoms leave the zero of the shifts with a hole unsure by about 0.04 eV, or 8% of a shift of 0.5 eV. In five defects' cells, a cutoff of 600 eV or four k-points moved r²SCAN's shifts by at most 0.01 eV, or 2% of their mean size. Between gases, such shifts were within about 5% of those of PySCF with all electrons, though each metal had only two or three gases. No larger cell was tried, and no second code has repeated a film.", "lab_check": "Against hydroxyls' measured O 1s shifts in eight crystalline hydroxides and oxyhydroxides, r²SCAN's were 14% (0.16 eV) off on average, mostly too small, which passes our bar of 25%. LAK's and HSE06's were 12% off. In amorphous InGaZnO₄, ZnGa₂O₄ and ZnAl₂O₄, seven separations of O 1s from a metal's line, less the same in that metal's own oxide, were 92% (0.23 eV) off in r²SCAN, which misses that bar, though the sources themselves scatter by 0.1 to 0.3 eV. The shifts of metal–metal bonds in GaSe and InSe had the right sign and were 33% too small, but are too few for a test. No shift at a vacancy or a hydride was checked.", "series": "XPS shifts: oxygen vacancies in amorphous In–Ga–Zn oxide (In:Ga:Zn = 1:3:6)", "cell": {"name": "cell 1, site 88", "atoms_with_no_defect": "In7 Ga21 Zn42 O84", "side_Å": 12.53, "film's_density_g/cm³": 5.44}, "charge": "0", "metals_about_the_vacant_site_in_the_perfect_film": "Ga2Zn", "atoms_within_4_Å_of_the_defect_or_described_below,_by_their_numbers_in_this_cell,_xyz_in_Å": "the vacant site: 0.00 0.00 0.00; Ga 8: 0.21 -0.48 -1.23; Ga 26: 0.29 -1.17 1.17; O 135: 0.33 1.41 -1.49; Zn 36: -0.16 2.30 0.14; O 91: -1.39 -0.86 2.10; O 121: -1.24 -1.33 -2.03; O 92: 1.72 -0.31 2.13; O 93: -2.04 2.01 0.93; O 127: 1.65 -0.77 -2.41; Ga 12: -2.69 0.35 1.47; Zn 61: 2.59 1.20 1.30; O 126: 1.34 2.77 1.19; Ga 17: 2.12 1.90 -1.91; O 117: 3.23 1.06 -0.66; O 90: 0.88 -2.80 1.84; Zn 44: -0.81 -3.12 -2.03; O 97: -2.67 2.12 -1.86; O 73: -3.73 -0.91 0.69; Zn 31: 3.53 -0.61 -1.66", "atoms": [{"line": "O 1s of atom 93", "is": "the most changed O within 4 Å", "neighbours_(and_how_many_O_each_metal_has)": "Ga at 1.86 Å (4 O), Ga at 1.98 Å (4 O), Zn at 2.06 Å (4 O), Zn at 2.08 Å (4 O)", "from_the_defect_Å": 3.01, "in_the_perfect_film": "Ga at 1.85 Å (4 O), Ga at 1.96 Å (4 O), Zn at 2.05 Å (4 O), Zn at 2.13 Å (5 O)", "moved_from_there_Å": 0.07, "initial-state_shift_in_r²SCAN_eV": 1.22, "of_which_the_change_from_the_perfect_film_eV": 0.29, "shift_with_the_hole_eV": {"r²SCAN": 1.26, "LAK": 1.29, "HSE06": 1.32}}, {"line": "Ga 2p of atom 8", "is": "a metal with a share of the trapped electrons", "neighbours": "O at 1.86, 1.89 and 1.91 Å; nearest metal Ga at 2.50 Å", "from_the_defect_Å": 1.34, "in_the_perfect_film": "O at 1.84, 1.86, 1.90, 1.91 and 2.34 Å; nearest metal Zn at 2.92 Å", "moved_from_there_Å": 0.79, "s_electrons_gained_in_r²SCAN": 0.1, "initial-state_shift_in_r²SCAN_eV": 0.07, "of_which_the_change_from_the_perfect_film_eV": 0.1, "shift_with_the_hole_eV": {"r²SCAN": -0.33, "LAK": -0.32, "HSE06": -0.37}}, {"line": "Ga 2p of atom 26", "is": "a metal with a share of the trapped electrons", "neighbours": "O at 1.86, 1.93 and 1.95 Å; nearest metal Ga at 2.50 Å", "from_the_defect_Å": 1.68, "in_the_perfect_film": "O at 1.82, 1.83, 1.89 and 1.89 Å; nearest metal Zn at 2.89 Å", "moved_from_there_Å": 0.3, "s_electrons_gained_in_r²SCAN": 0.09, "initial-state_shift_in_r²SCAN_eV": 0.07, "of_which_the_change_from_the_perfect_film_eV": 0.07, "shift_with_the_hole_eV": {"r²SCAN": -0.33, "LAK": -0.33, "HSE06": -0.37}}], "other_atoms_within_4_Å": {"columns": "the atom (and its neighbours), its distance from the defect in Å, its initial-state shift in r²SCAN, and the change in that from the perfect film, in eV", "rows": ["O 135 (Ga2Zn, was Ga3Zn) 2.08 0.23 0.12", "Zn 36 (4 O, was 5 O) 2.31 0.51 0.41", "O 91 (Ga2Zn2) 2.66 0.43 -0.07", "O 121 (GaZn2) 2.73 -0.17 0.08", "O 92 (GaZn3) 2.76 0.17 -0.03", "O 127 (Ga2Zn) 3.03 -0.11 -0.15", "Ga 12 (4 O) 3.09 0.56 0.05", "Zn 61 (4 O) 3.14 0.02 -0.02", "O 126 (InZn3) 3.30 0.22 0.09", "Ga 17 (4 O) 3.42 0.03 0.00", "O 117 (InGaZn2) 3.46 0.27 -0.10", "O 90 (GaZn2) 3.46 -0.27 -0.15", "Zn 44 (3 O) 3.81 0.78 0.06", "O 97 (Ga2) 3.88 -0.47 0.21", "O 73 (Ga2Zn) 3.90 0.35 0.02", "Zn 31 (4 O) 3.95 -0.17 -0.07"]}, "initial-state_shifts_in_r²SCAN_of_the_cell's_83_O": {"mean_change_from_the_perfect_film_of_the_11_within_4_Å_eV": 0.03, "greatest_eV": {"here": 1.22, "at_the_same_sites_in_the_perfect_film": 0.93}, "number_over_+0.8_eV": {"here": 1, "at_the_same_sites_in_the_perfect_film": 2}}, "mean_seconds_for_one_hole_on_16_vCPUs,_with_the_last_two_starting_from_r²SCAN's_orbitals": {"the start in PBEsol": 169, "r²SCAN": 221, "LAK": 266, "HSE06": 1827}, "run_times": ["r²SCAN ground state, with core levels and field gradients, in VASP, 2 runs (153 to 154 atoms): 414 to 635 s each on 16 vCPUs (AMD EPYC, Intel Xeon).", "single points with a core hole in r²SCAN, then LAK, then HSE06, in VASP, 3 runs (153 atoms): 2,146 to 3,138 s each on 16 vCPUs (AMD EPYC, Intel Xeon).", "LAK ground state, with core levels and field gradients, in VASP (153 atoms): 681 s on 16 vCPUs (AMD EPYC).", "HSE06 ground state, with core levels and field gradients, in VASP (153 atoms): 2,742 s on 16 vCPUs (Intel Xeon)."]}